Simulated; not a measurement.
{"formula": "MnSbSe4", "space_group": "C2/m", "property": "magnetic moments under pressure", "method": {"name": "r²SCAN+rVV10, from cells of slightly less and more volume with the shape and atoms relaxed, at 0 K", "program": "dft", "known_error": "In our tests of r²SCAN on three strongly magnetic metals, the net moment's fall with pressure was within 12% of the measured one in two of them, but three times too small in YFe₂, and in 29 crystals whose d ln m/d ln V was 1 or more, another meta-GGA found no magnetic order in half, and typically differed by a factor of two in the rest."}, "notes": ["Its molecules, chains or layers are only weakly bound to one another, so the modulus, and any slope per GPa, is rough.", "The values leave out spin–orbit coupling.", "The remaining notes are on the crystal's structure and ground state.", "Without a U, r²SCAN+rVV10 can turn an insulating sulfide or selenide with moments into a metal, as r²SCAN did GaV₄S₈ in our tests, though most such metals had no gap in HSE06 either.", "r²SCAN+rVV10 can give a metal moments that are too large, or that the real one lacks, and can choose the wrong order."], "caution": "The crystal's structure or ground state is in some doubt; see the notes after the results.", "values": {"log_moment_slope_with_log_volume": 0.47, "hydrostatic_bulk_modulus_GPa": 30.0}, "structure": {"cell": {"a": 12.089, "b": 3.7, "c": 6.517, "beta": 99.99}, "sites": [["Mn", "2a", 0, 0, 0], ["Sb", "2d", 0, 0.5, 0.5], ["Se", "4i", 0.129, 0, 0.3413], ["Se", "4i", 0.3804, 0, 0.1043]], "relaxed_in": "r²SCAN+rVV10", "starting_structure": "a calculated one from the Alexandria database"}, "ground_state": {"method": "r²SCAN+rVV10", "program": "dft", "energy_above_hull_meV_per_atom": 39, "magnetic_order": "antiferromagnetic", "kind_of_order_is_decided_in_this_method": false}, "notes_on_the_results": {"notes": ["With 2% less and more volume (steps of 0.02 in ln V), and the shape and atoms relaxed, in the same magnetic order, the pressure changes by +0.66 and −0.54 GPa, which is a bulk modulus of 30.0 GPa. Each 1% of volume changes a by 0.73%, b by 0.14% and c by 0.11%, and the angles too.", "The integral of the spin density's size, which is 0.69 μB per atom, changes by −0.97% when squeezed and by +0.93% when stretched, so d ln m/d ln V is 0.47.", "The remaining notes are on the crystal's structure and ground state.", "The magnetic order is undecided, since the lowest states are too close to rank with confidence."]}, "run_times": {"this_property": ["r²SCAN+rVV10 relaxation in a fixed cell, 9 runs (12 atoms, 324 k-points, spin-polarised): from 27 s (1 step) to 69 s (4 steps) on 16 vCPUs (AMD EPYC), summing to 6.9 min."]}}